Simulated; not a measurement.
{"title": "Dissociative adsorption, on bare Ru(0001): Ta(NMe₂)₅ dissociates at its bond to NMe₂", "sort": "dissociative adsorption", "process": "Steps of this sort occur in chemical vapour and atomic layer deposition. These molecules and this surface are one of many combinations that were calculated for comparison, and need not be a working process.", "equation": "Ta(NMe₂)₅ → Ta(NMe₂)₄* + NMe₂*", "notation": "A star marks what is bound to the surface. NMe₂ is dimethylamido.", "surface": "bare Ru(0001)", "molecules": ["Ta(NMe₂)₅, pentakis(dimethylamido)tantalum (PDMAT)"], "series": [{"series": "on several surfaces: Ta(NMe₂)₅ dissociates at its bond to NMe₂", "what_changes": "the surface", "here": "bare Ru(0001)"}, {"series": "on bare Ru(0001): TaL₅ dissociates at its bond to L", "what_changes": "the ligand L", "here": "NMe₂"}], "method": {"slab": "The slab was cut from the bulk crystal, with 4 atomic layers. The lowest 2 are held at the bulk's places. The cell has r²SCAN+rVV10's own lattice constants. For this record DFT relaxed all but the 32 held atoms of the slab's 64 (Ru₆₄), in a periodic cell of 10.79 by 10.79 Å at 120° (1.01 nm²) that is 27.5 Å high.", "dft": "Plane-wave PAW DFT in our DFT code, with a cutoff of 510 eV (around which the plane waves fade out), a 3×3 mesh of k-points shifted from Γ by 0.5 and 0.5 of a step, Gaussian smearing of 0.2 eV and a dipole correction. Each gas is one molecule in a box, at the same cutoff. Structures were converged on r²SCAN+rVV10's own forces, to 0.03 eV/Å unless a doubt says otherwise, by our optimiser, in which a learned potential only chooses the next point. Each energy is then a single point with a search for lower electronic states, magnetic ones included. The values in rev-vdW-DF2 and RPBE are such single points on r²SCAN+rVV10's structures, and not those methods' own minima or saddles. RPBE has no dispersion term, so can put a state that dispersion binds, as it does a large adsorbed molecule, far too high.", "search": "Paths were searched with the potential PET-MAD (PET-MAD-S 1.6, learned from r²SCAN without spin), with D3(BJ) added. From 8 choices of reacting atoms it relaxed 224 poses with the bonds half made, tried to climb from 36 of them to saddles, and drove the bonds from 20 other starts, and found 12 paths, repeats included. The choices were of these sorts: over one Ru atom; with the molecule's Ta brought to a Ru atom bonded to nine Ru, and its N to a Ru atom bonded to nine Ru; with only the ligand brought to a Ru atom bonded to nine Ru. A second learned potential made 184 further searches for saddles and relaxed 200 poses of the adsorbed gas. 5 of the lowest paths were then tried in DFT. The record gives one that runs downhill from the gas if there is one, and otherwise the lowest, preferring those without side reactions. Each saddle has a negative curvature in DFT, and was followed down on both sides. A lower path, or another reaction altogether, may exist. Any barrier between the gas and the path's start wasn't searched for in DFT.", "zero_point_terms": "They are harmonic, from the vibrations of 15 atoms at and around the reacting bonds, with all the others held. Each is for r²SCAN+rVV10's own states, and needn't suit a method whose value is between others. None is given for a value whose free molecule isn't wholly among those atoms.", "warnings": "The optimiser's points go through the program's interface for dynamics, which can warn of a trajectory's energy whenever the search jumps to an unrelated structure. A real change of electronic state at a given structure shows against its single point, and is then listed as a doubt."}, "known_errors": ["This sort of step missed our check against measurements. Against 10 barriers from the gas to the dissociation of H₂, CH₄ and NH₃ on elemental metals, derived from experiments, r²SCAN+rVV10 was off by 0.34 eV on average (55% of their mean size), and too low in 9. Of 24 differences over 0.3 eV between those cases, r²SCAN+rVV10 had the right sign in 24, and was off by 0.26 eV (35%) on average. Most of the references are for a rigid face, where ours relaxes. That of H₂ on Ru is on the way in from the gas, where ours is a later saddle. No precursor was checked.", "In 97 random steps of this kind, searched with one potential, a second search with twice the tries found a path more than 0.1 eV lower, or one with no barrier, in 16, where barriers averaged 0.9 eV. Three slower ones hadn't ended, and neither search can find a mechanism that wasn't among its routes.", "On our structures, mostly of non-metals, VASP's single points repeated 133 of r²SCAN+rVV10's barriers to 0.008 eV on average (1% of their mean size), and 159 reaction energies to 0.012 eV (1%). A finer k-mesh moved such values by under 0.01 eV on average (under 1%), and by 0.17 eV at most.", "Energies are electronic ones, extrapolated to no smearing, with no zero-point, thermal or entropy terms and no spin–orbit coupling. They hold for this slab and coverage, and the slab's size wasn't varied for this case."], "doubts": ["Some of these results are doubtful; see the notes after them."], "reacting_bonds": {"site_and_mechanism": "over one Ru atom", "bonds_to_break": ["Ta65–N76"], "pairs_that_the_search_drew_together": ["Ta65–Ru55", "N76–Ru55"]}, "outcome": "One saddle was found on the path.", "values": [{"quantity": "barrier", "definition": "The energy of the saddle less that of the path's start.", "eV": null}, {"quantity": "saddle's energy from the gas", "definition": "The energy of the saddle less that of the reactants apart. It's negative where the saddle lies below the gas's level.", "eV": null}, {"quantity": "reverse barrier, with further reactions", "definition": "The energy of the saddle less that of the path's end. It isn't that of the equation as written, since other bonds have changed too (in the path's end, Ru50–Ta65, Ru54–Ta65, Ru59–Ta65 and Ru59–N94 formed, and Ta65–N94 lengthened by over a fifth).", "eV": {"r²SCAN+rVV10": 0.58, "rev-vdW-DF2": 0.57, "RPBE": 0.63}, "agreement": "The slab's 2 methods with dispersion span 0.01 eV, or 2% of r²SCAN+rVV10's value.", "zero_point_term_to_add_eV": {"r²SCAN+rVV10": -0.03}}, {"quantity": "largest rise", "definition": "Each method's own largest rise from one state to a later one, between the reactants and the products, among the states that it calculated. In r²SCAN+rVV10 it's from the path's start to the saddle.", "eV": null}, {"quantity": "adsorption energy", "definition": "The energy of the path's start less that of the reactants apart. It's negative where the gas binds, before it reacts. Only places near the reacting sites were searched.", "eV": {"r²SCAN+rVV10": -2.38, "rev-vdW-DF2": -1.64, "RPBE": 2.52}, "agreement": "The slab's 2 methods with dispersion agree on the sign, and span 0.74 eV, or 31% of r²SCAN+rVV10's value. RPBE, without dispersion, has the opposite sign to r²SCAN+rVV10."}, {"quantity": "reaction energy, with further reactions", "definition": "The energy of the path's end less that of the reactants apart. It's negative where the step releases energy. The product is the minimum in which this path ends, and may not be the lowest. It isn't that of the equation as written, since other bonds have changed too (in the path's end, Ru50–Ta65, Ru54–Ta65, Ru59–Ta65 and Ru59–N94 formed, and Ta65–N94 lengthened by over a fifth).", "eV": {"r²SCAN+rVV10": -2.54, "rev-vdW-DF2": -1.84, "RPBE": 2.24}, "agreement": "The slab's 2 methods with dispersion agree on the sign, and span 0.70 eV, or 28% of r²SCAN+rVV10's value. RPBE, without dispersion, has the opposite sign to r²SCAN+rVV10."}, {"quantity": "reaction energy to the lowest product found", "definition": "The same equation's energy, to the lowest product of a separate search over sites and conformers, which a learned potential proposed and DFT relaxed. No path to that product was calculated. This case's series take this value. Its route or site, before it relaxed: with only the ligand brought to a Ru atom bonded to nine Ru. In it Ta65 is bonded to N103, N85, N94, N76, Ru57, Ru61 and Ru62; N67 is bonded to C66, C68, Ru54 and Ru55.", "eV": {"r²SCAN+rVV10": -3.79, "rev-vdW-DF2": -2.97, "RPBE": 1.26}, "agreement": "The slab's 2 methods with dispersion agree on the sign, and span 0.82 eV, or 22% of r²SCAN+rVV10's value. RPBE, without dispersion, has the opposite sign to r²SCAN+rVV10."}], "notes": ["No rate is given, since the barrier or the vibrations that were calculated don't support one."], "states": {"about": "All of these are r²SCAN+rVV10's, unless a key names another method. An atom's number is its place in the cell, and a bonded neighbour is any atom within about 1.3 times the sum of the covalent radii, which at a saddle can be a mere contact. Energies count from the surface before the step, with any arriving gas far away. An imaginary wavenumber is from DFT's curvature along a direction that the optimiser's model gave, so its size is a lower limit. Where a molecule has no bound empty level, its LUMO is a state of its box. A d band's centre is taken from 10 eV below the Fermi level to 5 eV above. The dipole is the whole cell's, and is positive where its positive end is on top.", "in_order": [{"state": "the surface before the step", "is": "a minimum", "bonded_neighbours_Å": {"Ru55": "9 Ru at 2.57 to 2.70"}, "bader_charges_e": {"Ru55": -0.06}, "work_function_eV": 5.15, "d_band_centres_from_the_fermi_level_eV": {"Ru55": -1.65}, "dipole_e_Å": 0.02}, {"state": "the arriving gas", "is": "a molecule of TaC₁₀H₃₀N₅", "lengths_Å": {"Ta65–N76": 2.04}, "bonded_neighbours_Å": {"Ta65": "N94 1.98, N67 2.03, N103 2.03, N76 2.04, N85 2.04", "N76": "C77 1.45, C75 1.45, Ta65 2.04"}, "bader_charges_e": {"Ta65": 2.64, "N76": -1.21}, "homo_lumo_gap_eV": {"r²SCAN+rVV10": 3.62}}, {"state": "the path's start", "is": "a minimum", "energy_eV": -2.38, "lengths_Å": {"Ta65–N76": 2.24, "Ta65–Ru55": 2.94, "N76–Ru55": 2.15}, "bonded_neighbours_Å": {"Ru55": "N76 2.15, 9 Ru at 2.65 to 2.77, Ta65 2.94", "Ta65": "N85 2.08, N103 2.09, N76 2.24, N67 2.29, N94 2.32, Ru54 2.69, Ru55 2.94, Ru59 3.32, Ru50 3.33", "N76": "C77 1.46, C75 1.47, Ru55 2.15, Ta65 2.24"}, "bader_charges_e": {"Ru55": 0.04, "Ta65": 2.36, "N76": -1.14, "sum over the atoms from the gas": -0.25}, "work_function_eV": 3.24, "dipole_e_Å": 1.06, "other_bonds_since_the_reactants": "Ru49–H72, Ru50–Ta65, Ru50–N67, Ru51–C77, Ru51–H81, Ru54–Ta65, Ru58–H100, Ru59–Ta65 and 1 more formed"}, {"state": "the saddle", "is": "a saddle", "energy_eV": -1.96, "lengths_Å": {"Ta65–N76": 2.73, "Ta65–Ru55": 2.79, "N76–Ru55": 2.15}, "imaginary_wavenumber_per_cm": 262, "bonded_neighbours_Å": {"Ru55": "N76 2.15, 9 Ru at 2.59 to 2.80, Ta65 2.79", "Ta65": "N85 2.05, N103 2.07, N67 2.26, N94 2.39, N76 2.73, Ru54 2.66, Ru55 2.79, Ru50 3.17, Ru59 3.34", "N76": "C77 1.46, C75 1.46, Ru55 2.15, Ta65 2.73"}, "bader_charges_e": {"Ru55": -0.01, "Ta65": 2.25, "N76": -1.11, "sum over the atoms from the gas": -0.33}, "work_function_eV": 3.21, "dipole_e_Å": 1.08, "other_bonds_since_the_reactants": "Ru50–Ta65, Ru50–N67, Ru54–Ta65, Ru59–Ta65 and Ru59–N94 formed, and Ta65–N94 lengthened by over a fifth"}, {"state": "the path's end", "is": "a minimum", "energy_eV": -2.54, "lengths_Å": {"Ta65–N76": 3.53, "Ta65–Ru55": 2.81, "N76–Ru55": 2.23}, "bonded_neighbours_Å": {"Ru55": "N76 2.23, 9 Ru at 2.57 to 2.88, Ta65 2.81", "Ta65": "N85 2.04, N103 2.08, N67 2.24, N94 2.39, Ru54 2.57, Ru55 2.81, Ru50 3.10, Ru59 3.38", "N76": "C75 1.46, C77 1.46, Ru56 2.07, Ru55 2.23"}, "bader_charges_e": {"Ru55": -0.08, "Ta65": 2.22, "N76": -1.04, "sum over the atoms from the gas": -0.28}, "work_function_eV": 3.14, "dipole_e_Å": 1.12, "other_bonds_since_the_reactants": "Ru50–Ta65, Ru50–N67, Ru54–Ta65, Ru56–N76, Ru59–Ta65 and Ru59–N94 formed, and Ta65–N94 lengthened by over a fifth"}]}, "structures": {"about": "Positions in Å of the reacting groups and the atoms that hold them, with the vacuum along +z. The slab is periodic in its plane, so two bonded atoms may be printed a cell apart. The minima and saddles are r²SCAN+rVV10's.", "the path's start": "Ru49 1.35 0.77 12.29; Ru50 0.00 3.07 12.45; Ru51 -1.38 5.46 12.29; Ru54 2.71 3.11 12.31; Ru55 1.31 5.50 12.42; Ru56 -0.01 7.84 12.25; Ru58 5.41 3.11 12.28; Ru59 4.05 5.42 12.44; Ta65 2.18 4.00 14.79; C66 -0.92 2.89 15.54; N67 0.27 2.75 14.67; C68 0.54 1.32 14.77; H69 -0.67 2.54 16.55; H70 -1.29 3.90 15.62; H71 -1.74 2.26 15.16; H72 1.48 1.02 14.23; H73 -0.32 0.71 14.44; H74 0.75 1.01 15.80; C75 1.41 7.05 15.04; N76 0.86 5.79 14.51; C77 -0.58 5.89 14.66; H78 0.75 7.89 14.78; H79 2.38 7.26 14.59; H80 1.53 7.02 16.12; H81 -1.11 5.01 14.21; H82 -0.96 6.85 14.24; H83 -0.92 5.91 15.70; C84 2.68 1.88 17.04; N85 3.02 2.33 15.69; C86 3.88 1.28 15.17; H87 1.86 2.46 17.46; H88 3.54 1.94 17.71; H89 2.37 0.82 17.02; H90 4.74 1.11 15.83; H91 4.31 1.56 14.19; H92 3.35 0.31 15.08; C93 4.65 6.30 15.35; N94 4.23 5.08 14.62; C95 5.35 4.17 14.83; H96 3.87 7.05 15.41; H97 5.51 6.75 14.84; H98 4.96 6.05 16.37; H99 5.43 3.84 15.88; H100 5.24 3.21 14.28; H101 6.31 4.64 14.56; C102 3.25 4.68 17.71; N103 2.15 4.68 16.77; C104 0.96 5.03 17.51; H105 4.15 4.25 17.27; H106 3.49 5.70 18.04; H107 3.01 4.11 18.62; H108 0.80 4.32 18.34; H109 1.03 6.03 17.98; H110 0.07 5.00 16.90", "the saddle": "Ru49 1.35 0.76 12.28; Ru50 0.00 3.10 12.46; Ru51 -1.39 5.45 12.27; Ru54 2.71 3.11 12.31; Ru55 1.31 5.53 12.46; Ru56 0.01 7.77 12.27; Ru58 5.41 3.12 12.28; Ru59 4.04 5.42 12.43; Ta65 2.03 4.04 14.71; C66 -1.18 3.20 15.32; N67 0.09 2.87 14.67; C68 0.25 1.44 14.96; H69 -1.13 2.95 16.39; H70 -1.44 4.25 15.23; H71 -2.00 2.61 14.88; H72 1.15 1.01 14.48; H73 -0.64 0.88 14.61; H74 0.34 1.27 16.04; C75 1.46 7.45 15.03; N76 0.71 6.40 14.33; C77 -0.68 6.50 14.79; H78 0.85 8.36 15.15; H79 2.35 7.76 14.46; H80 1.80 7.10 16.02; H81 -1.35 5.76 14.31; H82 -1.11 7.49 14.60; H83 -0.78 6.32 15.87; C84 2.57 2.02 16.98; N85 2.88 2.39 15.59; C86 3.72 1.32 15.11; H87 1.76 2.61 17.40; H88 3.46 2.14 17.62; H89 2.29 0.96 17.03; H90 4.56 1.13 15.81; H91 4.20 1.60 14.15; H92 3.17 0.37 15.00; C93 4.59 6.35 15.26; N94 4.16 5.11 14.58; C95 5.26 4.18 14.85; H96 3.82 7.11 15.25; H97 5.48 6.76 14.75; H98 4.89 6.16 16.29; H99 5.28 3.86 15.91; H100 5.16 3.22 14.30; H101 6.24 4.63 14.62; C102 3.06 4.93 17.58; N103 1.98 4.80 16.63; C104 0.75 5.03 17.36; H105 3.99 4.54 17.18; H106 3.23 5.98 17.87; H107 2.85 4.38 18.51; H108 0.68 4.35 18.23; H109 0.67 6.05 17.75; H110 -0.13 4.84 16.74", "the path's end": "Ru49 1.35 0.76 12.27; Ru50 0.01 3.09 12.47; Ru51 -1.39 5.43 12.28; Ru54 2.73 3.09 12.31; Ru55 1.28 5.56 12.58; Ru56 0.02 7.78 12.27; Ru58 5.41 3.11 12.28; Ru59 4.03 5.40 12.42; Ta65 2.05 3.84 14.67; C66 -1.24 3.26 15.21; N67 0.05 2.83 14.66; C68 0.12 1.40 15.03; H69 -1.31 3.01 16.27; H70 -1.40 4.32 15.06; H71 -2.06 2.72 14.70; H72 1.01 0.91 14.61; H73 -0.77 0.87 14.65; H74 0.14 1.28 16.12; C75 1.33 7.75 14.99; N76 0.47 6.96 14.12; C77 -0.73 6.69 14.90; H78 0.80 8.66 15.32; H79 2.24 8.10 14.46; H80 1.63 7.16 15.87; H81 -1.49 6.11 14.33; H82 -1.22 7.63 15.17; H83 -0.50 6.14 15.81; C84 2.61 1.87 16.96; N85 2.91 2.23 15.57; C86 3.75 1.16 15.08; H87 1.83 2.49 17.38; H88 3.51 1.96 17.59; H89 2.29 0.82 17.02; H90 4.53 0.89 15.82; H91 4.33 1.48 14.19; H92 3.18 0.25 14.85; C93 4.44 6.32 15.23; N94 4.12 5.04 14.58; C95 5.26 4.18 14.88; H96 3.58 6.98 15.23; H97 5.26 6.82 14.68; H98 4.78 6.19 16.26; H99 5.29 3.88 15.94; H100 5.23 3.22 14.33; H101 6.22 4.69 14.65; C102 2.94 4.93 17.47; N103 1.84 4.69 16.56; C104 0.63 4.79 17.36; H105 3.89 4.60 17.06; H106 3.02 6.00 17.74; H107 2.78 4.38 18.41; H108 0.66 4.07 18.20; H109 0.54 5.79 17.82; H110 -0.26 4.60 16.79"}, "notes_on_the_results": {"doubts": ["By the path's end, Ru50–Ta65, Ru54–Ta65, Ru59–Ta65 and Ru59–N94 formed, and Ta65–N94 lengthened by over a fifth too. The equation doesn't show that, and the energies include it.", "In the saddle the molecule comes within 2.5 Å of its periodic image, so the values are those of a crowded layer."]}, "run_times": ["search for the step's paths with the learned potential PET-MAD and D3(BJ) (110 atoms): 8,328 s on 16 vCPUs (AMD EPYC).", "first guesses at the step's saddles with the learned potential PET-MAD and D3(BJ) (110 atoms): 591 s on 16 vCPUs (AMD EPYC).", "searches for saddles and their ends with a learned potential, and not DFT, 3 runs (110 atoms): 27 to 233 s each on one shared H100.", "turning groups about their bonds, with no energies: 3 s on 4 vCPUs (AMD EPYC).", "relaxations with a learned potential, and not DFT, 2 runs (110 atoms): 49 to 74 s each on one shared H100.", "checks of the proposed structures with the learned potential PET-MAD and D3(BJ), 2 runs (110 atoms): 29 to 243 s each on 8 vCPUs (AMD EPYC).", "r²SCAN+rVV10 relaxation in our DFT code, with the learned potential PET-MAD choosing the steps, 8 runs (64 to 110 atoms): 90 to 925 s each on 16 vCPUs (AMD EPYC, AMD EPYC 9755, AMD EPYC 9R45, Intel Xeon).", "r²SCAN+rVV10 single point in our DFT code, with a search for lower electronic states, 11 runs (64 to 110 atoms): 800 to 3,469 s each on 16 vCPUs (AMD EPYC, AMD EPYC 9755, Intel Xeon).", "r²SCAN+rVV10 relaxation of a molecule in our DFT code, with the learned potential PET-MAD choosing the steps (46 atoms): 51 s on 16 vCPUs (AMD EPYC).", "r²SCAN+rVV10 single point of a molecule in our DFT code, with a search for lower electronic states (46 atoms): 48 s on 16 vCPUs (AMD EPYC).", "r²SCAN+rVV10 search for saddles and their ends in our DFT code, with the learned potential PET-MAD choosing the steps (110 atoms): 3,003 s on 16 vCPUs (AMD EPYC).", "search for the lowest product with the learned potential PET-MAD and D3(BJ) (110 atoms): 676 s on 16 vCPUs (AMD EPYC).", "rev-vdW-DF2 single point in our DFT code, with a search for lower electronic states, 2 runs (64 to 110 atoms): 385 to 809 s each on 16 vCPUs (AMD EPYC).", "RPBE single point in our DFT code, with a search for lower electronic states, 2 runs (64 to 110 atoms): 439 to 907 s each on 16 vCPUs (Intel Xeon).", "rev-vdW-DF2 single point of a molecule in our DFT code, with a search for lower electronic states (46 atoms): 58 s on 16 vCPUs (Intel Xeon).", "RPBE single point of a molecule in our DFT code, with a search for lower electronic states (46 atoms): 44 s on 16 vCPUs (Intel Xeon).", "rev-vdW-DF2 single points on 3 structures in our DFT code, with a search for lower electronic states (110 atoms): 1,523 s on 16 vCPUs (Intel Xeon).", "RPBE single points on 3 structures in our DFT code, with a search for lower electronic states (110 atoms): 1,092 s on 16 vCPUs (AMD EPYC).", "r²SCAN+rVV10 force constants by finite differences in our DFT code, 5 runs (46 to 110 atoms): 226 to 6,394 s each on 16 vCPUs (AMD EPYC, Intel Xeon)."]}